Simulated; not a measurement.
{"series": "surface segregation, as the face changes (dopant: Si; its sublattice: cation sites; crystal: GaN; cover: none)", "what_changes": "the face", "about": "These values are gathered from the members' own records, and the series may have further members that aren't given here. A pair of members is compared in the methods that have both. The methods disagree on it if two put it in opposite orders, each by more than any stated margin, and it's otherwise too close to tell if one is within that margin. Signs are counted likewise. A percentage is null where the mean size is within the margin. Agreement between methods doesn't show that they're right.", "quantities": [{"quantity": "the segregation energy from a deep layer to the lowest site in the outermost layer of the atoms that it replaces, with any cover left in place, in eV", "methods_and_checks": ["Plane-wave PAW DFT on slabs in the DFT code, with no zero-point terms. The structures were relaxed with r²SCAN+rVV10, and any other method is a single point on those. This sort of step missed our check against measurements. Against 6 measured segregation enthalpies on Si(001) and Ge(001), r²SCAN+rVV10 was off by 0.29 eV on average (53% of their mean size), and too low in 4. On the same structures the error was 0.30 eV (53%) in HSE06-D3(BJ), 0.26 eV (47%) in rev-vdW-DF2, 0.28 eV (51%) in RPBE. Of 9 differences over 0.3 eV between those cases, r²SCAN+rVV10 had the right sign in 8, and was off by 0.39 eV (72%) on average. The references are all one laboratory's, from growth that may not have reached equilibrium, and no compound was checked. RPBE has no dispersion term, so can put a state that dispersion binds, as it does a large adsorbed molecule, far too high. The methods' agreement is therefore also counted without it. "], "members": [{"member": "(000-1)-2×2 with metal adatoms", "note": "Its own record lists a doubt. Its deep reference's carrier is trapped far from the dopant, so the value depends on that depth.", "r²SCAN+rVV10": 1.42, "HSE06-D3(BJ)": 1.52, "rev-vdW-DF2": 1.5, "RPBE": 1.45}, {"member": "(0001)-2×2 with metal adatoms", "note": "Its own record lists a doubt.", "r²SCAN+rVV10": 0.64, "HSE06-D3(BJ)": 0.41, "rev-vdW-DF2": 1.18, "RPBE": 1.08}, {"member": "(10-10)", "note": "Its own record lists a doubt. Its deep reference's carrier is trapped far from the dopant, so the value depends on that depth.", "r²SCAN+rVV10": -0.27, "HSE06-D3(BJ)": -0.28, "rev-vdW-DF2": -0.1, "RPBE": -0.13}, {"member": "(11-20)", "note": "Its own record lists a doubt. Its deep reference's carrier is trapped far from the dopant, so the value depends on that depth.", "r²SCAN+rVV10": -0.7, "HSE06-D3(BJ)": -0.74, "rev-vdW-DF2": -0.42, "RPBE": -0.4}], "agreement": {"margin": 0.03, "all methods but RPBE": {"on_each_member's_sign": {"agree": 4, "disagree": 0}, "on_each_pair's_order": {"agree": 6, "disagree": 0}}, "all methods": {"on_each_member's_sign": {"agree": 4, "disagree": 0}, "on_each_pair's_order": {"agree": 6, "disagree": 0}}, "HSE06-D3(BJ) against r²SCAN+rVV10": {"on_each_member's_sign": {"agree": 4, "disagree": 0}, "on_each_pair's_order": {"agree": 6, "disagree": 0}, "mean_difference": -0.045, "mean_absolute_difference_as_percent_of_the_mean_size": 12.5, "mean_absolute_difference_in_changes_between_members_as_percent_of_their_mean_size": 14.0}, "rev-vdW-DF2 against r²SCAN+rVV10": {"on_each_member's_sign": {"agree": 4, "disagree": 0}, "on_each_pair's_order": {"agree": 6, "disagree": 0}, "mean_difference": 0.268, "mean_absolute_difference_as_percent_of_the_mean_size": 35.3, "mean_absolute_difference_in_changes_between_members_as_percent_of_their_mean_size": 20.5}, "RPBE against r²SCAN+rVV10": {"on_each_member's_sign": {"agree": 4, "disagree": 0}, "on_each_pair's_order": {"agree": 6, "disagree": 0}, "mean_difference": 0.228, "mean_absolute_difference_as_percent_of_the_mean_size": 30.0, "mean_absolute_difference_in_changes_between_members_as_percent_of_their_mean_size": 19.1}}}, {"quantity": "the segregation energy from a deep layer to the lowest site in the second outermost layer of the atoms that it replaces, with any cover left in place, in eV", "methods_and_checks": ["Plane-wave PAW DFT on slabs in the DFT code, with no zero-point terms. The structures were relaxed with r²SCAN+rVV10, and any other method is a single point on those. This sort of step missed our check against measurements. Against 6 measured segregation enthalpies on Si(001) and Ge(001), r²SCAN+rVV10 was off by 0.29 eV on average (53% of their mean size), and too low in 4. On the same structures the error was 0.30 eV (53%) in HSE06-D3(BJ), 0.26 eV (47%) in rev-vdW-DF2, 0.28 eV (51%) in RPBE. Of 9 differences over 0.3 eV between those cases, r²SCAN+rVV10 had the right sign in 8, and was off by 0.39 eV (72%) on average. The references are all one laboratory's, from growth that may not have reached equilibrium, and no compound was checked. RPBE has no dispersion term, so can put a state that dispersion binds, as it does a large adsorbed molecule, far too high. The methods' agreement is therefore also counted without it. "], "members": [{"member": "(000-1)-2×2 with metal adatoms", "note": "Its own record lists a doubt. Its deep reference's carrier is trapped far from the dopant, so the value depends on that depth.", "r²SCAN+rVV10": -0.84, "HSE06-D3(BJ)": -0.82, "rev-vdW-DF2": -0.83, "RPBE": -0.84}, {"member": "(0001)-2×2 with metal adatoms", "note": "Its own record lists a doubt.", "r²SCAN+rVV10": -0.03, "HSE06-D3(BJ)": -0.09, "rev-vdW-DF2": 0.04, "RPBE": 0.0}, {"member": "(10-10)", "note": "Its own record lists a doubt. Its deep reference's carrier is trapped far from the dopant, so the value depends on that depth.", "r²SCAN+rVV10": -1.18, "HSE06-D3(BJ)": -1.24, "rev-vdW-DF2": -1.07, "RPBE": -1.07}, {"member": "(11-20)", "note": "Its own record lists a doubt. Its deep reference's carrier is trapped far from the dopant, so the value depends on that depth.", "r²SCAN+rVV10": -0.72, "HSE06-D3(BJ)": -0.77, "rev-vdW-DF2": -0.6, "RPBE": -0.59}], "agreement": {"margin": 0.03, "all methods but RPBE": {"on_each_member's_sign": {"agree": 3, "disagree": 1}, "on_each_pair's_order": {"agree": 6, "disagree": 0}}, "all methods": {"on_each_member's_sign": {"agree": 3, "disagree": 1}, "on_each_pair's_order": {"agree": 6, "disagree": 0}}, "HSE06-D3(BJ) against r²SCAN+rVV10": {"on_each_member's_sign": {"agree": 3, "disagree": 0, "too_close_to_tell": 1}, "on_each_pair's_order": {"agree": 6, "disagree": 0}, "mean_difference": -0.0375, "mean_absolute_difference_as_percent_of_the_mean_size": 6.9, "mean_absolute_difference_in_changes_between_members_as_percent_of_their_mean_size": 7.0}, "rev-vdW-DF2 against r²SCAN+rVV10": {"on_each_member's_sign": {"agree": 3, "disagree": 0, "too_close_to_tell": 1}, "on_each_pair's_order": {"agree": 6, "disagree": 0}, "mean_difference": 0.0775, "mean_absolute_difference_as_percent_of_the_mean_size": 11.2, "mean_absolute_difference_in_changes_between_members_as_percent_of_their_mean_size": 10.4}, "RPBE against r²SCAN+rVV10": {"on_each_member's_sign": {"agree": 3, "disagree": 0, "too_close_to_tell": 1}, "on_each_pair's_order": {"agree": 6, "disagree": 0}, "mean_difference": 0.0675, "mean_absolute_difference_as_percent_of_the_mean_size": 9.7, "mean_absolute_difference_in_changes_between_members_as_percent_of_their_mean_size": 13.2}}}]}